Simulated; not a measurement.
{"formula": "YAu", "space_group": "Pm-3m", "property": "relaxed structure and ground state", "method": {"name": "LAK", "program": "VASP 6.6.1", "in_general": "The crystal is relaxed with density functional theory in VASP, a plane-wave PAW code, using LAK, a meta-GGA functional, with spin. DFT starts from a learned potential's guess (PET-MAD or PET-OMat) where that lies near the starting structure, and from the starting structure too where the guess goes far. A few collinear magnetic orders are tried wherever a moment survives, and the relaxation keeps the starting symmetry unless such an order lowers it. All this is at 0 K, for perfectly ordered crystals, without zero-point energy, spin–orbit coupling, a Hubbard U or long-range dispersion forces. VASP gives the energies, forces and stresses, and our own optimiser moves the atoms and the cell, with the stress corrected for the finite cutoff."}, "structure": {"cell": {"a": 3.644}, "sites": [["Y", "1a", 0, 0, 0], ["Au", "1b", 0.5, 0.5, 0.5]], "relaxed_in": "LAK", "starting_structure": "a measured one from the Crystallography Open Database", "before_relaxation": {"space_group": "Pm-3m", "cell": {"a": 3.559}, "sites": [["Y", "1a", 0, 0, 0], ["Au", "1b", 0.5, 0.5, 0.5]]}}, "values": {"volume_Å3_per_atom": 24.19, "density_g_per_cm3": 9.81, "formation_energy_eV_per_atom": -0.823, "band_gap_eV": 0.0, "magnetic_order": "none"}, "measured": ["Measured at an unlisted temperature: a = 3.559 Å (Chao et al., Journal of Applied Physics, 1963; COD 1510318). The relaxed volume is 7.3% larger."], "notes_on_the_results": {"notes": ["Relaxed YAu: space group Pm-3m, 2 atoms in the primitive cell, 24.19 Å³ per atom, 9.81 g/cm³", "Neighbours: Y has 8 Au at 3.16 Å and 6 Y at 3.64 Å. Au has 8 Y at 3.16 Å [cube]. The shortest Au–Au distance is 3.64 Å.", "Formation energy: −0.823 eV per atom, from hcp Y (space group P6_3/mmc, ferromagnetic in LAK, unlike the real metal) and fcc Au (space group Fm-3m).", "Magnetism: no moments. No lower state came from starting with parallel or opposed spins.", "Band gap (LAK): none, so it is a metal. The density of states at the Fermi level, averaged over about 0.1 eV, is 0.54 per eV per atom."]}, "run_times": {"this_calculation": ["VASP, LAK single point, 6 runs (light settings): from 38 s (2 atoms, 864 k-points) to 3.2 min (4 atoms, 432 k-points, spin-polarised) on 4 vCPUs (AMD EPYC), summing to 11 min.", "The learned potential PET-OMat, finite-difference Hessian to precondition DFT's relaxation, 2 runs (2 atoms): 8 to 9 s each on 4 vCPUs (Intel Xeon).", "VASP, LAK relaxation, 2 runs (2 atoms, 3 steps): 2.0 min (11×11×11 k-mesh) and 4.3 min (2,916 k-points) on 4 vCPUs (AMD EPYC).", "VASP, LAK single point with band energies (2 atoms, 11×11×11 k-mesh, bands at 91 k-points): 1.8 min on 4 vCPUs (AMD EPYC).", "Together these used 77 vCPU-minutes."]}}